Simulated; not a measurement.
{"formula": "FrEuSiS4", "space_group": "P2_12_12_1", "property": "relaxed structure and formation energy", "method": {"name": "r²SCAN+rVV10", "program": "dft", "known_error": "On compounds with a large volume per atom in our tests, it missed measured formation enthalpies by 0.06 eV per atom and volumes by 1.7% on average."}, "notes": ["DFT took every step of the relaxation. No distortion of lower symmetry was looked for, except any that an order of spins or orbitals brings, so the crystal may be unstable against one.", "The values with spin–orbit coupling rest on a further run, with no atom moved and the spins started along c. All the others leave it out.", "The hull is built from a list of measured and predicted phases of these elements, in the same method. Most of those were relaxed by a learned potential and then loosely by DFT, which in a few left the potential's cell as it was.", "A label such as S1 counts that element's sites, in the structure's order.", "Nearly all the compounds of Fr from which the hull is built are copies of like elements' compounds, so a missing competing phase is likelier than usual.", "r²SCAN puts Eu's filled 4f levels too high, which narrows the gap of a compound of divalent Eu or closes it, and its volume can be 5% too small. It also binds trivalent Eu too weakly, by about 0.6 eV for each Eu atom beyond its usual error, in our test against measurement.", "Francium has no stable isotope, so this crystal is radioactive.", "Beside the open 4f shell of trivalent Ce, Eu or Yb, the gap in r²SCAN+rVV10 usually opens at the 4f levels, and was 4 to 8 times too narrow in our tests on five oxides.", "r²SCAN+rVV10 can choose the wrong magnetic order, or give one to a crystal that really has none."], "caution": "Some of these results are doubtful; see the notes after them.", "values": {"formation_energy_eV_per_atom": -1.513, "energy_above_hull_meV_per_atom": 0, "band_gap_eV": 0.14, "gap_is_direct": true, "least_direct_gap_eV": 0.14, "density_g_per_cm3": 4.5, "volume_Å3_per_atom": 28.01, "magnetic_order": "ferromagnetic", "kind_of_order_is_decided_in_this_method": false, "net_moment_μB_per_formula_unit": 6.0, "formation_energy_with_spin_orbit_eV_per_atom": -1.52, "band_gap_with_spin_orbit_eV": 0.14, "dimensions_of_bonding": 3, "is_polar": false, "nearest_neighbours_Å": {"Si–S": 2.1, "Eu–S": 2.83, "Fr–S": 3.52}, "neighbours": {"Fr": "9 S at 3.52 to 4.20 Å and 1 Si at 4.00 Å [1 more S at 4.55 Å]", "Eu": "7 S at 2.83 to 2.98 Å", "Si": "4 S (1 at 2.10, 1 at 2.12 and 2 at 2.13 Å) [SiS₄ tetrahedron, angles 105 to 115°]", "S1": "1 Si at 2.10 Å, 1 Eu at 2.85 Å and 4 Fr (3 at 3.54 to 3.71 and 1 at 4.20 Å)", "S2 and S4": "1 Si at 2.13 Å, 2 Eu at 2.85 to 2.98 Å and 2 Fr at 3.65 to 3.87 Å", "S3": "1 Si at 2.12 Å, 2 Eu at 2.83 and 2.95 Å and 1 Fr at 3.52 Å"}, "shortest_distances_of_other_pairs_Å": {"Eu–Si": 3.4}, "lowest_mixture_of_other_formulas": [{"formula": "Eu3Si2S8", "space_group": "R-3c", "share_of_atoms": 0.464, "formation_energy_eV_per_atom": -1.6, "structure_is_by_analogy": true}, {"formula": "Fr2SiS3", "space_group": "C2/m", "share_of_atoms": 0.286, "formation_energy_eV_per_atom": -1.306, "structure_is_by_analogy": true}, {"formula": "Fr2SiS4", "space_group": "C2/m", "share_of_atoms": 0.167, "formation_energy_eV_per_atom": -1.141, "structure_is_by_analogy": true}, {"formula": "Eu3S4", "space_group": "I-43d", "share_of_atoms": 0.083, "formation_energy_eV_per_atom": -2.247, "structure_is_from": "the Materials Project"}], "energy_above_that_mixture_meV_per_atom": -19}, "structure": {"cell": {"a": 6.458, "b": 6.793, "c": 17.876}, "sites": [["Fr", "4a", 0.0022, 0.011, 0.4679], ["Eu", "4a", 0.2117, 0.0278, 0.7262], ["Si", "4a", 0.2158, 0.5208, 0.3343], ["S", "4a", 0.0438, 0.0177, 0.0946], ["S", "4a", 0.0668, 0.2506, 0.8552], ["S", "4a", 0.1134, 0.5716, 0.223], ["S", "4a", 0.1117, 0.7445, 0.8448]], "relaxed_in": "r²SCAN+rVV10", "before_relaxation": {"source": "a guess, made by putting other elements into another crystal's structure, with its cell estimated from like compounds, by learned potentials and a fit to DFT's volumes", "space_group": "P2_12_12_1", "cell": {"a": 6.609, "b": 6.911, "c": 17.94}, "sites": [["Fr", "4a", 0.012, 0.0078, 0.4671], ["Eu", "4a", 0.2132, 0.0323, 0.726], ["Si", "4a", 0.2135, 0.5185, 0.3342], ["S", "4a", 0.0412, 0.0134, 0.0939], ["S", "4a", 0.0713, 0.2562, 0.8551], ["S", "4a", 0.1092, 0.5714, 0.2229], ["S", "4a", 0.1127, 0.743, 0.8441]]}}, "notes_on_the_results": {"notes": ["Through its 7 S, Eu shares edges with 2 Eu and 3 Si, and corners with 2 Eu and 1 Si. Through its 4 S, Si shares edges with 3 Eu, and a corner with 1 Eu. That count leaves out Fr.", "The formation energy is relative to bcc Fr (a calculated form, as the solid has never been made), distorted bcc Eu (antiferromagnetic in r²SCAN+rVV10), diamond Si and orthorhombic S₈.", "Another structure of this formula, one built by analogy with a form of CsCeSiS₄, in space group Pnma, lies 14 meV per atom above the crystal.", "The relaxed crystal is itself among the listed phases, one built by analogy with a form of CsEuSiS₄.", "Its Eu has a moment of about 6 μB, which marks it as trivalent, or nearly so. The real trivalent ion has no moment in its ground state, since its orbital moment, which is left out here, cancels its spin. r²SCAN+rVV10 also puts its one empty majority-spin 4f level at or just above the Fermi level, which closes any real gap or makes it far too narrow.", "The magnetic order is undecided, since the lowest states are too close to rank with confidence.", "The band gap is direct, at Γ. Both edges of the gap belong to the majority spin.", "Spin–orbit coupling changes the gap by at most a third, and on average narrows the direct gaps by under a third of the least one, so the bands are taken not to be inverted by it."]}, "run_times": {"relaxation_and_ground_state": ["r²SCAN+rVV10 single point, 23 runs (spin-polarised): from 65 s (28 atoms, 36 k-points, light settings) to 41 min (112 atoms, 8 k-points, light settings) on 16 vCPUs, summing to 1.9 h.", "r²SCAN+rVV10 single point (112 atoms, 16 k-points, spin-polarised): 34 min on 32 vCPUs (Intel Xeon).", "r²SCAN+rVV10 relaxation (28 atoms, 36 k-points, spin-polarised, 8 steps): 23 min on 16 vCPUs (Intel Xeon).", "r²SCAN+rVV10 single point with band energies, 4 runs (28 atoms, spin-polarised): from 5.0 min (18 k-points, bands at 18 k-points) to 11 min (64 k-points, bands at 76 k-points) on 16 vCPUs (Intel Xeon), summing to 30 min.", "r²SCAN+rVV10+SOC single point with band energies, 2 runs (28 atoms, 18 k-points): 20 min (bands at 18 k-points) and 2.6 h (with a search for the band edges over many further k-points) on 16 vCPUs (Intel Xeon).", "Together these used 110 vCPU-hours."]}}